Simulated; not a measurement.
{"formula": "Zr5Mn", "space_group": "C2/m", "property": "plasma frequency and Fermi velocity", "method": {"name": "r²SCAN", "program": "The DFT code and BoltzTraP2 26.3.1", "known_error": "In our tests on 28 metals, its plasma frequencies missed the measured ones by 13% in the median and were mostly too high, most of all in the magnets Fe and FeSn, at 1.7 and 2.6 times the measured."}, "notes": ["BoltzTraP2 interpolated the bands from 1171 irreducible k-points. The sums over the Fermi surface are at 300 K, without spin–orbit coupling. The plasma frequency is Drude's, unscreened. All electrons are taken to have one mean free path λ, which isn't calculated. Correlations that make electrons heavier are left out.", "These are the figures of the magnetic order that is given, and can change much with that order.", "The remaining notes are on the crystal's structure and ground state.", "r²SCAN can give a metal moments that are too large, or that the real one lacks, and can choose the wrong order."], "values": {"plasma_frequency_eV": 3.74, "rms_fermi_velocity_1e5_m_per_s": 2.97, "resistivity_times_mean_free_path_1e-16_ohm_m2": 11.2, "lowest_plasma_frequency_eV": 3.17, "highest_plasma_frequency_eV": 4.42, "resistivity_times_mean_free_path_along_best_axis_1e-16_ohm_m2": 8.44, "resistivity_times_mean_free_path_along_worst_axis_1e-16_ohm_m2": 14.7, "spin_polarisation_of_current_percent": -5}, "structure": {"cell": {"a": 11.102, "b": 3.466, "c": 7.196, "beta": 109.93}, "sites": [["Zr", "2a", 0, 0, 0], ["Zr", "4i", 0.3294, 0, 0.1824], ["Zr", "4i", 0.3491, 0, 0.6454], ["Mn", "2c", 0, 0, 0.5]], "relaxed_in": "r²SCAN", "starting_structure": "a calculated one from the Alexandria database"}, "ground_state": {"method": "r²SCAN", "program": "dft", "energy_above_hull_meV_per_atom": 119, "magnetic_order": "ferromagnetic"}, "notes_on_the_results": {"notes": ["The plasma frequency is 4.42 eV along b, 3.51 at 18° from [101] and 3.17 at 8° from [10−1], with a root mean square of 3.74.", "The resistivity times λ is 8.44 × 10⁻¹⁶ Ω m² along b, 12.2 at 20° from [101] and 14.7 at 5° from [10−1], with a harmonic mean of 11.2.", "The mean plasma frequency is 2.58 eV for the majority spin and 2.71 eV for the minority spin, which add in squares. In these sums the two spins have 0.56 and 0.76 states per eV and atom, with root-mean-square velocities of 3.14 and 2.83 × 10⁵ m/s. With one relaxation time, the current's spin polarisation is 5%, in favour of the minority spin."]}, "run_times": {"this_property": ["r²SCAN single point with band energies, 6 runs (6 atoms, 800 k-points, spin-polarised): from 11 s (bands at 168 k-points) to 24 s (bands at 431 k-points) on 16 vCPUs, summing to 1.9 min.", "BoltzTraP2, band interpolation and Boltzmann transport, 3 runs (6 atoms, 18 bands): from 5 s (168 irreducible k-points) to 9 s (1,171 irreducible k-points) on 4 vCPUs (Intel Xeon), summing to 19 s.", "Together these used 31 vCPU-minutes."]}}